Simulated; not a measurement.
{"formula": "LiAg5Cl8", "space_group": "I-4", "property": "relaxed structure and formation energy", "method": {"name": "r²SCAN", "program": "dft", "known_error": "On oxides and halides in our tests, it missed measured formation enthalpies by 0.07 eV per atom and volumes by 1% on average. Its competing phases and elements may have used any of our builds. Put on one zero, their energies agreed within 0.13 meV per atom in nine of ten, but about one magnetic run in fifty ended in another state."}, "notes": ["The hull is built from a list of measured and predicted phases of these elements, in the same method. Most of those were relaxed by a learned potential and then loosely by DFT, which in a few left the potential's cell as it was.", "In our tests the cohesive energies of 22 transition metals missed by 0.4 eV per atom on average, and a compound carries its elements' errors in proportion.", "The states at the Fermi level are averaged over about 0.1 eV.", "A label such as Ag1 counts that element's sites, in the structure's order.", "The formation energy is relative to bcc Li, fcc Ag and Cl₂ molecules.", "Our list of phases has no other structure of this formula, so none was compared."], "caution": "Some of these results are doubtful; see the notes after them.", "structure": {"cell": {"a": 8.798, "c": 7.996}, "sites": [["Li", "2a", 0, 0, 0], ["Ag", "2c", 0, 0.5, 0.25], ["Ag", "8g", 0.2219, 0.25, 0.6298], ["Cl", "8g", 0.0393, 0.2274, 0.3633], ["Cl", "8g", 0.0365, 0.2581, 0.8979]], "relaxed_in": "r²SCAN", "before_relaxation": {"source": "a calculated one from the Alexandria database", "space_group": "I-4", "cell": {"a": 9.41, "c": 7.679}, "sites": [["Li", "2a", 0, 0, 0], ["Ag", "2c", 0, 0.5, 0.25], ["Ag", "8g", 0.2413, 0.2523, 0.6287], ["Cl", "8g", 0.0599, 0.2524, 0.3742], ["Cl", "8g", 0.0609, 0.2348, 0.8842]]}}, "values": {"formation_energy_eV_per_atom": -0.798, "energy_above_hull_meV_per_atom": 27, "cohesive_energy_eV_per_atom": 2.68, "band_gap_eV": 0.0, "states_at_fermi_level_per_eV_per_atom": 0.63, "unenhanced_sommerfeld_coefficient_mJ_per_K2_per_mol_of_atoms": 1.47, "density_g_per_cm3": 4.45, "volume_Å3_per_atom": 22.11, "magnetic_order": "none", "dimensions_of_bonding": 3, "is_polar": false, "nearest_neighbours_Å": {"Li–Cl": 2.43, "Ag–Cl": 2.54}, "neighbours": {"Li": "4 Cl at 2.43 Å [LiCl₄, with angles of 96 and 141°]", "Ag1": "4 Cl at 2.59 Å [AgCl₄, with angles of 97 and 139°]", "Ag2": "6 Cl at 2.54 to 2.82 Å [AgCl₆ octahedron, uneven bonds, angles 83 to 106°]", "Cl1": "4 Ag at 2.55 to 2.82 Å", "Cl2": "1 Li at 2.43 Å and 3 Ag (1 at 2.54, 1 at 2.69 and 1 at 2.82 Å)"}, "shortest_distances_of_other_pairs_Å": {"Ag–Ag": 3.43, "Li–Ag": 3.45}, "lowest_mixture_of_other_formulas": [{"formula": "Ag3Cl4", "space_group": "P-1", "share_of_atoms": 0.667, "formation_energy_eV_per_atom": -0.626, "structure_is_by_analogy": true}, {"formula": "Ag3Cl5", "space_group": "C2/m", "share_of_atoms": 0.191, "formation_energy_eV_per_atom": -0.584, "structure_is_by_analogy": true}, {"formula": "LiCl", "space_group": "Fm-3m", "share_of_atoms": 0.143, "formation_energy_eV_per_atom": -2.071, "structure_is_from": "the Materials Project"}], "energy_above_that_mixture_meV_per_atom": 27}, "notes_on_the_results": {"notes": ["DFT reaches this structure both by itself and after a learned potential has taken the relaxation's first steps. No distortion of lower symmetry was looked for, except any that an order of spins or orbitals brings, so the crystal may be unstable against one.", "Through its 4 Cl, Li shares edges with 4 Ag, and corners with 4 Ag. Through its 4 Cl, Ag1 shares edges with 4 Ag, and corners with 4 Ag (Ag–Cl–Ag 107°). Through its 6 Cl, Ag2 shares edges with 1 Li and 3 Ag, and corners with 1 Li and 9 Ag (Ag–Cl–Ag 107 to 144°).", "The relaxed crystal is itself among the listed phases, one from Alexandria.", "No lower state came from starting with parallel or opposed spins.", "Its Fermi level lies about 0.4 eV below a gap of about 2.5 eV, with 2 holes between them for every 14 atoms.", "By the formula's charges, there are holes on its Ag or its anions, which r²SCAN may spread too far. So the real crystal may have moments or a gap, as most other salts with such holes do in our calculations."]}, "run_times": {"relaxation_and_ground_state": ["The learned potential PET-MAD, first guess at the structure, which DFT may not use (14 atoms): 12 s on 4 vCPUs (AMD EPYC).", "r²SCAN single point, 7 runs (14 atoms): from 13 s (4×4×4 k-mesh, light settings) to 33 s (4×4×4 k-mesh, spin-polarised, light settings) on 4 vCPUs (Intel Xeon), summing to 3.1 min.", "r²SCAN single point, 10 runs: from 11 s (14 atoms, 4×4×4 k-mesh, spin-polarised, light settings) to 28 s (28 atoms, 32 k-points, spin-polarised, light settings) on 16 vCPUs, summing to 3.1 min.", "r²SCAN relaxation, 3 runs (14 atoms): from 19 s (5×5×5 k-mesh, 6 steps) to 27 s (45 k-points, spin-polarised, 9 steps) on 16 vCPUs (Intel Xeon), summing to 71 s.", "r²SCAN relaxation (14 atoms, 45 k-points, 2 steps): 15 s on 4 vCPUs (Intel Xeon).", "r²SCAN single point with band energies (14 atoms, 192 k-points, bands at 130 k-points): 23 s on 16 vCPUs (Intel Xeon).", "Together these used 89 vCPU-minutes."]}}